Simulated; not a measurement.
{"formula": "YIrP", "space_group": "P6_3/mmc", "property": "Mössbauer parameters", "of": {"nucleus": "193Ir"}, "method": {"name": "r²SCAN", "program": "dft", "known_error": "These runs use's own PAW data, which differ from the ground state's."}, "notes": ["Spin–orbit coupling is left out, which can move the gradients at and beside Ir. In our tests it moved some heavy elements' by next to nothing, and Bi's in Bi₂Se₃ by over half."], "caution": "The crystal's structure or ground state is in some doubt; see the notes after the results.", "structure": {"cell": {"a": 3.988, "c": 8.223}, "sites": [["Y", "2a", 0, 0, 0], ["Ir", "2c", "1/3", "2/3", 0.25], ["P", "2d", "1/3", "2/3", 0.75]], "relaxed_in": "r²SCAN", "starting_structure": "a calculated one from the Alexandria database"}, "values": {"sites": {"Ir": {"isomer_shift_mm_per_s": 0.73, "quadrupole_splitting_mm_per_s": 2.73, "Vzz_1e21_V_per_m2": 17.7, "asymmetry": 0, "Vzz_axis": "along c"}}}, "ground_state": {"method": "r²SCAN", "program": "dft", "energy_above_hull_meV_per_atom": 41, "magnetic_order": "none"}, "notes_on_the_results": {"notes": ["The parameters are for atoms at rest. Velocities are for the γ ray of 73 keV. The splitting has the sign of eQVzz, for the ground level's tabulated quadrupole moment Q of +751 mb (Stone, IAEA, INDC(NDS)-0833, 2021).", "By Löwdin's projections in the DFT code, Ir's d orbitals hold 8.14 electrons, and dxy + dx²−y² − (dxz + dyz)/2 − dz² is −0.15, with z along the axis of Vzz. These counts move charge from anions to cations, so they compare only between sites with like neighbours, and to about 0.03 electron. A positive imbalance makes Vzz more positive, but uneven p orbitals, which aren't counted, often outweigh it.", "The isomer shift is against Ir metal, from the density at the nucleus by a straight line that is fitted to the measured shifts of 7 sites. So few sites make the known error itself unsure, and five of them are complex ions, which we calculated in salts of our own choice.", "The remaining notes are on the crystal's structure and ground state.", "The crystal lies 41 meV per atom above another structure of this formula, one from Alexandria in space group P2_13."]}, "run_times": {"this_property": ["r²SCAN single point with electric field gradients (6 atoms, 4,410 k-points): 19 s on 4 vCPUs (Intel Xeon).", "r²SCAN single point with electric field gradients on a coarser k-mesh as a check (6 atoms, 2,048 k-points): 8 s on 4 vCPUs (Intel Xeon).", "r²SCAN single point (6 atoms, 882 k-points): 16 s on 4 vCPUs (Intel Xeon).", "Together these used 2.9 vCPU-minutes."]}}